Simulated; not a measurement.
{"formula": "Hf4RhIr2", "space_group": "R-3m", "property": "relaxed structure and formation energy", "method": {"name": "r²SCAN", "program": "our DFT code", "known_error": "On alloys and other crystals with few anions or none in our tests, it missed measured formation enthalpies by 0.05 eV per atom and volumes by 1.5% on average. Its competing phases and elements may have used any of our builds. Put on one zero, their energies agreed within 0.13 meV per atom in nine of ten, but about one magnetic run in fifty ended in another state."}, "notes": ["A learned potential took the relaxation's first steps, and DFT finished it. No distortion of lower symmetry was looked for, except any that an order of spins or orbitals brings, so the crystal may be unstable against one.", "The values with spin–orbit coupling rest on a further run, with no atom moved. All the others leave it out. In our tests on six compounds, our DFT code and VASP differed by 0.01 eV per atom on average in the coupling's effect on the formation energy.", "The hull is built from a list of measured and predicted phases of these elements, in the same method. Most of those were relaxed by a learned potential and then loosely by DFT, which in a few left the potential's cell as it was.", "In our tests the cohesive energies of 22 transition metals missed by 0.4 eV per atom on average, and a compound carries its elements' errors in proportion.", "The states at the Fermi level are averaged over about 0.1 eV.", "A label such as Hf1 counts that element's sites, in the structure's order.", "The formation energy is relative to hcp Hf, fcc Rh and fcc Ir.", "Our list of phases has no other structure of this formula, so none was compared."], "structure": {"cell": {"a": 4.563, "c": 22.259}, "sites": [["Hf", "6c", 0, 0, 0.1276], ["Hf", "6c", 0, 0, 0.378], ["Rh", "3a", 0, 0, 0], ["Ir", "6c", 0, 0, 0.2507]], "relaxed_in": "r²SCAN", "before_relaxation": {"source": "a calculated one from the Alexandria database", "space_group": "R-3m", "cell": {"a": 4.584, "c": 22.323}, "sites": [["Hf", "6c", 0, 0, 0.1278], ["Hf", "6c", 0, 0, 0.3781], ["Rh", "3a", 0, 0, 0], ["Ir", "6c", 0, 0, 0.2506]]}}, "values": {"formation_energy_eV_per_atom": -0.883, "energy_above_hull_meV_per_atom": 52, "cohesive_energy_eV_per_atom": 7.33, "band_gap_eV": 0.0, "states_at_fermi_level_per_eV_per_atom": 0.61, "unenhanced_sommerfeld_coefficient_mJ_per_K2_per_mol_of_atoms": 1.44, "density_g_per_cm3": 14.91, "volume_Å3_per_atom": 19.11, "magnetic_order": "none", "formation_energy_with_spin_orbit_eV_per_atom": -0.896, "band_gap_with_spin_orbit_eV": 0.0, "states_at_fermi_level_with_spin_orbit_per_eV_per_atom": 0.62, "dimensions_of_bonding": 3, "is_polar": false, "nearest_neighbours_Å": {"Hf–Ir": 2.74, "Hf–Rh": 2.82}, "neighbours": {"Hf1": "4 Ir (1 at 2.74 and 3 at 2.82 Å), 1 Rh at 2.84 Å and 6 Hf (3 at 3.16 and 3 at 3.22 Å)", "Hf2": "4 Ir (3 at 2.77 and 1 at 2.83 Å), 3 Rh at 2.82 Å and 6 Hf (3 at 3.22 and 3 at 3.30 Å)", "Rh": "8 Hf (6 at 2.82 and 2 at 2.84 Å) and 6 Ir at 3.21 Å", "Ir": "8 Hf at 2.74 to 2.83 Å and 3 Rh at 3.21 Å"}, "lowest_mixture_of_other_formulas": [{"formula": "Hf2RhIr", "space_group": "Cmcm", "share_of_atoms": 0.571, "formation_energy_eV_per_atom": -1.027, "structure_is_from": "OQMD"}, {"formula": "Hf2Ir", "space_group": "Pnma", "share_of_atoms": 0.429, "formation_energy_eV_per_atom": -0.812, "structure_is_from": "OQMD"}], "energy_above_that_mixture_meV_per_atom": 52}, "notes_on_the_results": {"notes": ["No lower state came from starting with parallel or opposed spins."]}, "run_times": {"relaxation_and_ground_state": ["The learned potential PET-MAD, first guess at the structure, which DFT may not use (7 atoms): 9 s on 4 vCPUs (Intel Xeon).", "Our DFT code, r²SCAN single point, 16 runs: from 7 s (7 atoms, 256 k-points, light settings) to 31 s (14 atoms, 128 k-points, spin-polarised, light settings) on 4 vCPUs, summing to 4.4 min.", "Our DFT code, r²SCAN single point, 2 runs (14 atoms, 128 k-points, spin-polarised, light settings): 15 to 16 s each on 16 vCPUs (AMD EPYC).", "Our DFT code, r²SCAN relaxation (7 atoms, 256 k-points, 6 steps): 23 s on 4 vCPUs (Intel Xeon).", "Our DFT code, r²SCAN single point with band energies (7 atoms, 392 k-points, bands at 180 k-points): 19 s on 4 vCPUs (AMD EPYC).", "Our DFT code, r²SCAN single point with density of states (7 atoms, 196 k-points, 1,568-point k-mesh for the density of states): 20 s on 4 vCPUs (AMD EPYC).", "Our DFT code, r²SCAN+SOC single point with density of states (7 atoms, 196 k-points, 1,568-point k-mesh for the density of states): 26 s on 16 vCPUs (AMD EPYC).", "Together these used 37 vCPU-minutes."]}}